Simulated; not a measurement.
{"formula": "LiTiP2O7", "space_group": "P2_1", "property": "a calculation that gave no result", "of": {"calculation": "magnetocrystalline anisotropy", "settings": {"functional": "r2SCAN", "self-consistent": false}}, "method": {"name": "magnetocrystalline anisotropy, for the crystal as relaxed in r²SCAN+U (U = 1.4 eV on Ti)", "program": "dft"}, "notes": ["The remaining notes are on the crystal's structure and ground state.", "r²SCAN+U can choose the wrong magnetic order, or give one to a crystal that really has none.", "A U can give moments to a compound with one d electron that really has none, as it does the metal SrVO₃, and VO₂, whose ions really pair."], "caution": "The crystal's structure or ground state is in some doubt; see the notes after the results.", "structure": {"cell": {"a": 4.912, "b": 8.226, "c": 7.006, "beta": 108.48}, "sites": [["Li", "2a", 0.1714, 0, 0.1648], ["Ti", "2a", 0.2077, 0.3575, 0.2272], ["P", "2a", 0.2183, 0.068, 0.5818], ["P", "2a", 0.4062, 0.6785, 0.0295], ["O", "2a", 0.039, 0.5259, 0.3524], ["O", "2a", 0.1328, 0.1548, 0.3806], ["O", "2a", 0.1995, 0.8211, 0.9898], ["O", "2a", 0.2493, 0.5166, 0.0093], ["O", "2a", 0.3893, 0.182, 0.0946], ["O", "2a", 0.404, 0.2003, 0.7395], ["O", "2a", 0.4012, 0.9201, 0.5808]], "relaxed_in": "r²SCAN+U (U = 1.4 eV on Ti)", "starting_structure": "a calculated one from the Materials Project"}, "ground_state": {"method": "r²SCAN+U", "program": "dft", "energy_above_hull_meV_per_atom": 0, "magnetic_order": "ferromagnetic", "kind_of_order_is_decided_in_this_method": false}, "notes_on_the_results": {"notes": ["The anisotropy is not settled, since second variation couldn't be solved, and self-consistent runs alone aren't made for an order of so low a symmetry. The finest k-mesh has 60 points, with a smearing of 0.05 eV.", "The remaining notes are on the crystal's structure and ground state.", "The magnetic order is undecided, since the lowest states are too close to rank with confidence.", "The gap depends on the order: in r²SCAN+U and on the same k-points, another state, with opposed spins and no net moment, has a gap that is 0.12 eV wider."]}, "run_times": {"this_calculation": ["r²SCAN single point with force-theorem magnetic anisotropy, stopped by an error (22 atoms, 40 k-points, spin-polarised): 56 s on 16 vCPUs (AMD EPYC).", "r²SCAN single point (22 atoms, 40 k-points, spin-polarised): 45 s on 4 vCPUs (AMD EPYC).", "r²SCAN single point (22 atoms, 60 k-points, spin-polarised): 25 s on 16 vCPUs (AMD EPYC).", "pymatgen, Ewald sums of magnetic dipoles: 1 s on 4 vCPUs (Intel Xeon).", "Together these used 25 vCPU-minutes."]}}